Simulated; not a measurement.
{"formula": "Ba2Zn3Ga5", "space_group": "P-4m2", "property": "optical response and colour of a metal", "method": {"name": "r²SCAN", "program": "dft", "known_error": "In our tests on 21 metals, its reflectance near 633 nm missed the measured one by 4 percentage points in the median, but by 19 to 28 in copper, TiN and AuAl₂, and in an earlier test by 38 in VN."}, "notes": ["The spectrum is that of independent particles, without local fields or spin–orbit coupling. The free electrons' damping isn't calculated, but taken as 0.1 eV. The transitions between bands are smeared by 0.1 eV, and their lifetimes, which would smooth peaks and dips, are left out.", "A reflectance is a flat surface's at normal incidence, and the colour is that of its mirror reflection in daylight. They and ε are means over polarisations. The film is free-standing and has that mean ε, and the sunlight is AM1.5G. The sphere is far smaller than the wavelength, and a value for a range is a mean over photon energy. The dip is the lowest clear local minimum from 390 to 750 nm, and its place is only rough.", "The lowest plasmon is taken as the first energy at which ε₁ rises through zero with an ε₂ under 2, or under 5 if that zero is sharp. The strongest peak of energy loss can lie far higher. Over 8 eV ε₁ often grazes zero, so the plasmon can be many eV wide, and another zero could have counted. Its energy hasn't been tested against measurement."], "structure": {"cell": {"a": 4.489, "c": 10.935}, "sites": [["Ba", "2g", 0, 0.5, 0.251], ["Zn", "1a", 0, 0, 0], ["Zn", "2g", 0, 0.5, 0.876], ["Ga", "1b", 0.5, 0.5, 0], ["Ga", "1c", 0.5, 0.5, 0.5], ["Ga", "1d", 0, 0, 0.5], ["Ga", "2g", 0, 0.5, 0.6335]], "relaxed_in": "r²SCAN", "starting_structure": "a calculated one from the Alexandria database"}, "values": {"unscreened_plasma_energy_of_free_electrons_eV": 4.67, "least_unscreened_plasma_energy_over_polarisations_eV": 3.63, "polarisation_of_plasmon_and_onset": "across c", "lowest_plasmon_eV": 11.53, "interband_onset_eV": null, "reflectance_percent": {"450 nm": 56, "550 nm": 58, "633 nm": 59, "650 nm": 60}, "permittivity_at_633_nm": {"ε1": -5.2, "ε2": 22}, "dip_in_reflectance": {"wavelength_nm": 470, "reflectance_percent": 55}, "interband_ε2": {"0.5 eV": 71, "0.75 eV": 42, "1 eV": 26, "1.25 eV": 20, "1.5 eV": 22, "2 eV": 21, "3 eV": 15, "5 eV": 5.7}, "plasmonic_quality_−ε1/ε2_at_633_nm": 0.24, "colour_CIELAB": {"L*": 81, "a*": 0, "b*": 2, "C*": 2}, "sunlight_absorbed_by_an_opaque_piece_percent": 37, "daylight_through_a_10_nm_film_percent": 22, "width_of_hyperbolic_range_eV": 0.0, "absorption_of_a_small_sphere_in_water_um2_per_um3": {"400 to 700 nm": 14, "700 to 1350 nm": 5.9}, "mean_interband_ε2_from_800_to_2500_nm": 33}, "ground_state": {"method": "r²SCAN", "program": "dft", "energy_above_hull_meV_per_atom": 34, "magnetic_order": "none"}, "notes_on_the_results": {"notes": ["The free electrons' plasma energy is 4.67 eV (5.1 across c and 3.6 along c). The plasmon is given for light polarised across c, where the crystal conducts best. That polarisation's ε₁ first rises through zero at 1.47 eV, but with an ε₂ of 25 that is too damped to count as a plasmon. The lowest zero that is sharp, or has little loss, is the plasmon at 11.53 eV.", "Up to 8 eV, the mean ε₂ of the transitions between bands has a local peak of 27 at 1.7 eV. For light polarised across c, the ε₂ of the transitions between bands is already over 1 at 0.3 eV, the lowest energy that is looked at, so no onset is given. A clear window, in which it stays under 1 just above the plasmon, is looked for only where the plasmon lies under 5 eV.", "At 633 nm, by axis, ε is −9.1 + 24i across c and 2.5 + 17i along c. Depending on the polarisation, it reflects 64% across c and 49% along c, a contrast of 16 points by the unrounded values.", "The absorption of a small sphere of it in water has no strong, clear peak between 0.5 and 5 eV, but rises to 95 μm² per μm³ by 5 eV. The sphere's plasmon needs ε₁ near −3.5 and a small ε₂.", "From 1.48 eV to 2.77 eV, ε₁ is negative for one polarisation and positive for another. But to count as hyperbolic it has to be larger in size than ε₂ in both, and no such range is 0.05 eV wide. Within that stretch it comes nearest at 1.84 eV, where ε is −9.9 + 29i across c and 3.1 + 16i along c."]}, "run_times": {"this_property": ["r²SCAN single point with independent-particle optics (10 atoms, 256 k-points, 128-point k-mesh for the optics, 135 bands, k·p interpolation between the k-points): 1.8 min on 4 vCPUs (AMD EPYC)."]}}